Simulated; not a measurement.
{"formula": "Ag6InGa", "space_group": "R-3", "property": "relaxed structure and formation energy", "method": {"name": "r²SCAN", "program": "dft", "known_error": "On alloys and other crystals with few anions or none in our tests, it missed measured formation enthalpies by 0.05 eV per atom and volumes by 1.5% on average. Its competing phases and elements may have used any of our builds. Put on one zero, their energies agreed within 0.13 meV per atom in nine of ten, but about one magnetic run in fifty ended in another state."}, "notes": ["A learned potential took the relaxation's first steps, and DFT finished it. No distortion of lower symmetry was looked for, except any that an order of spins or orbitals brings, so the crystal may be unstable against one.", "The hull is built from a list of measured and predicted phases of these elements, in the same method. Most of those were relaxed by a learned potential and then loosely by DFT, which in a few left the potential's cell as it was.", "In our tests the cohesive energies of 22 transition metals missed by 0.4 eV per atom on average, and a compound carries its elements' errors in proportion.", "The states at the Fermi level are averaged over about 0.1 eV.", "The formation energy is relative to fcc Ag, tetragonal In and α-Ga.", "Our list of phases has no other structure of this formula, so none was compared."], "values": {"formation_energy_eV_per_atom": 0.021, "energy_above_hull_meV_per_atom": 55, "cohesive_energy_eV_per_atom": 2.79, "band_gap_eV": 0.0, "states_at_fermi_level_per_eV_per_atom": 0.25, "unenhanced_sommerfeld_coefficient_mJ_per_K2_per_mol_of_atoms": 0.59, "density_g_per_cm3": 9.4, "volume_Å3_per_atom": 18.37, "magnetic_order": "none", "dimensions_of_bonding": 3, "is_polar": false, "nearest_neighbours_Å": {"Ag–Ga": 2.74, "Ag–In": 2.85}, "neighbours": {"Ag": "2 Ga at 2.74 and 3.20 Å, 8 Ag at 2.75 to 3.15 Å and 2 In at 2.85 and 3.12 Å", "In": "12 Ag (6 at 2.85 and 6 at 3.12 Å)", "Ga": "12 Ag (6 at 2.74 and 6 at 3.20 Å) [distorted icosahedron]"}, "lowest_mixture_of_other_formulas": [{"formula": "Ag3Ga", "space_group": "R3", "share_of_atoms": 0.5, "formation_energy_eV_per_atom": -0.014, "structure_is_by_analogy": true}, {"formula": "Ag3In", "space_group": "Pmmn", "share_of_atoms": 0.5, "formation_energy_eV_per_atom": -0.054, "structure_is_by_analogy": true}], "energy_above_that_mixture_meV_per_atom": 55}, "structure": {"cell": {"a": 7.71, "c": 8.567}, "sites": [["Ag", "18f", 0.0075, 0.3057, 0.243], ["In", "3a", 0, 0, 0], ["Ga", "3b", 0, 0, 0.5]], "relaxed_in": "r²SCAN", "before_relaxation": {"source": "a calculated one from the Alexandria database", "space_group": "P-1", "cell": {"a": 5.294, "b": 5.361, "c": 5.383, "alpha": 92.93, "beta": 94.2, "gamma": 94.01}, "sites": [["Ag", "2i", 0.0551, 0.7506, 0.4614], ["Ag", "2i", 0.2502, 0.5436, 0.9346], ["Ag", "2i", 0.4628, 0.0606, 0.7487], ["In", "1a", 0, 0, 0], ["Ga", "1h", 0.5, 0.5, 0.5]]}}, "notes_on_the_results": {"notes": ["The crystal's relaxation began in space group P-1 with 8 atoms in the primitive cell, and ended within 0.03 Å of the higher symmetry of space group R-3.", "No lower state came from starting with parallel spins."]}, "run_times": {"relaxation_and_ground_state": ["The learned potential PET-MAD, first guess at the structure, which DFT may not use (8 atoms): 15 s on 4 vCPUs (Intel Xeon).", "r²SCAN single point, 2 runs (8 atoms): 17 s (72 k-points, spin-polarised) and 17 s (224 k-points, light settings) on 4 vCPUs.", "r²SCAN single point, 2 runs (8 atoms, 224 k-points, spin-polarised, light settings): 9 to 12 s each on 16 vCPUs (AMD EPYC).", "r²SCAN relaxation, 2 runs (8 atoms): 31 s (280 k-points, 7 steps) and 39 s (640 k-points, 6 steps) on 16 vCPUs.", "r²SCAN single point with band energies (8 atoms, 360 k-points, bands at 778 k-points): 17 s on 16 vCPUs (AMD EPYC).", "Together these used 32 vCPU-minutes."]}}